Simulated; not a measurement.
{"formula": "AuSnAs", "space_group": "C2", "property": "quasiparticle band gap", "method": {"name": "G₀W₀ from HSE06, without phonons or spin–orbit coupling", "program": "dft"}, "notes": ["Spin–orbit coupling on Au and Sn can narrow the gap by tenths of an eV or more where their p or d states form a band edge, above all a degenerate one.", "The DFT code gives the quasiparticle levels, and our own scripts extrapolate them in plane waves and k-points and interpolate them onto a denser mesh of k-points.", "Coordinates of k are in the reciprocal axes of the conventional cell."], "caution": "Some of these results are doubtful; see the notes after them.", "values": {"band_gap_eV": 0.21, "gap_type": "indirect", "valence_top_at": "near k = (0.34, 0, −0.39)", "conduction_bottom_at": "near k = (0.25, 0.62, −0.46)", "least_direct_gap_eV": 0.82, "least_direct_gap_at": "near k = (0.38, 0.43, −0.5)", "numerical_error_eV": 0.07, "quasiparticle_weight_at_valence_top": 0.79, "quasiparticle_weight_at_conduction_bottom": 0.79, "gap_between_the_same_states_in_HSE06_eV": 0.2, "gap_between_the_same_states_with_bare_exchange_eV": 3.1, "band_gap_with_spin_orbit_eV": null}, "structure": {"cell": {"a": 7.598, "b": 6.555, "c": 6.638, "beta": 117.62}, "sites": [["Au", "4c", 0.2458, 0, 0.2641], ["Sn", "4c", 0.2072, 0.3724, 0.087], ["As", "4c", 0.1818, 0.142, 0.5786]], "relaxed_in": "r²SCAN+rVV10", "starting_structure": "a calculated one, made by putting other elements into a structure from the Materials Project or the Crystallography Open Database and relaxing it with the learned potential PET-OMat"}, "ground_state": {"method": "r²SCAN+rVV10", "program": "dft", "energy_above_hull_meV_per_atom": 24, "band_gap_eV": 0.0, "band_gap_with_spin_orbit_eV": 0.0, "magnetic_order": "none"}, "notes_on_the_results": {"notes": ["On 96 k-points, with the screening and the empty bands cut off at 100 eV, G₀W₀'s gap is an unconverged 0.31 eV. Extrapolating the mesh, from 45 and 96 points, changes that by +0.01 eV. Extrapolating the basis, by runs with harder PAW files and cutoffs of up to 260 eV on a coarser mesh, and by a remainder that is fitted to higher cutoffs in small cells, changes it by −0.11 eV. An edge lies between the mesh's points, where the correction is interpolated. The numerical error is about ±0.07 eV, mostly from the basis.", "A gap as narrow as HSE06's screens too strongly, and one step of GW from it is unreliable.", "Spin–orbit coupling leaves r²SCAN with little or no gap, so its effect isn't estimated.", "The gap with spin–orbit coupling isn't given. The coupling's effect is taken from r²SCAN's band edges, and without a hybrid the crystal has hardly any gap.", "The remaining notes are on the crystal's structure and ground state.", "The crystal lies 24 meV per atom above another structure of this formula, one from our own calculations in space group P2_13.", "The ground state's bands, in r²SCAN+rVV10, touch or overlap only slightly, and that functional can close a real gap."], "on_the_method": {"known_error": "We have no test from so narrow a gap in HSE06, and in our tests on six crystals whose gaps in r²SCAN are too narrow to start from, G₀W₀ from HSE06 without spin–orbit coupling was 0.1 to 0.5 eV wider than the measured gap."}}, "run_times": {"this_property": ["G₀W₀@HSE06 quasiparticle energies with their ground state, 4 runs (6 atoms): from 12 s (6 k-points, 414 bands, 105 eV screening cutoff) to 56 s (6 k-points, 1,450 bands, 260 eV screening cutoff) on 16 vCPUs, summing to 2.7 min.", "G₀W₀@HSE06 quasiparticle energies with their ground state (6 atoms, 96 k-points, 381 bands, 100 eV screening cutoff): 87 s on 60 vCPUs (Intel Xeon).", "G₀W₀@HSE06 quasiparticle energies with their ground state (6 atoms, 6 k-points, 381 bands, 100 eV screening cutoff): 42 s on 4 vCPUs (Intel Xeon).", "r²SCAN+rVV10 single point with band energies (6 atoms, 144 k-points, bands at 37 k-points): 17 s on 4 vCPUs (Intel Xeon).", "r²SCAN single point, 2 runs (6 atoms): 9 s (60 k-points) and 18 s (240 k-points) on 4 vCPUs (AMD EPYC).", "r²SCAN single point with band energies (6 atoms, 144 k-points, bands at 238 k-points): 13 s on 16 vCPUs (AMD EPYC).", "r²SCAN single point with band energies, 4 runs (6 atoms, 144 k-points): from 12 s (bands at 5 k-points) to 23 s (bands at 83 k-points) on 4 vCPUs, summing to 69 s.", "r²SCAN+SOC single point with band energies (6 atoms, 96 k-points, with a search for the band edges over many further k-points): 14 s on 16 vCPUs (AMD EPYC).", "Together these used 2.5 vCPU-hours."]}}